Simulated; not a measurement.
{"formula": "Co3Ni", "space_group": "P6_3/mmc", "property": "shifts of the vibrations at Γ with pressure", "method": {"name": "harmonic modes at Γ, from force constants by displacements in r²SCAN, in cells with 2% less and more volume, with the shape and atoms relaxed, in the same magnetic order", "program": "The DFT code, with our own scripts for the modes and their slopes", "known_error": "In our only test on a metal, Sb, the slope was nearly twice the measured one, while in 14 insulators without moments, half of 62 measured slopes, all under 10 cm⁻¹ per GPa, were met within 0.4."}, "notes": ["A Grüneisen parameter is −d ln ν/d ln V, and a slope is that times the frequency over the bulk modulus, both at zero pressure and 0 K.", "In our tests, two codes' Grüneisen parameters differed by up to 0.15 for lines above 170 cm⁻¹, and mostly by up to 0.4 for those from 90 to 150, and none under 90 was compared. For a line near 90 cm⁻¹ that pressure softens fast, they were −5.9 and −4.4.", "In our tests on 20 non-magnetic metals in r²SCAN, 1.5 times the k-points along each axis changed the highest line's Grüneisen parameter by 3% or less in 18, and by 10 and 14% in the other two.", "The k-points can move a metal's low modes far: in our tests a denser mesh raised one by half in one metal, and made a large imaginary one real in another.", "The remaining notes are on the crystal's structure and ground state.", "r²SCAN can give a metal moments that are too large, or that the real one lacks, and can choose the wrong order."], "caution": "Some of these results are doubtful; see the notes after them.", "structure": {"cell": {"a": 4.948, "c": 3.999}, "sites": [["Co", "6h", 0.835, 0.67, 0.25], ["Ni", "2c", "1/3", "2/3", 0.25]], "relaxed_in": "r²SCAN", "starting_structure": "a calculated one from the Materials Project"}, "values": {"highest_mode_slope_cm-1_per_GPa": 2.9, "highest_mode_gruneisen_parameter": 2.26, "least_gruneisen_parameter_of_modes_from_50_cm-1": 1.5, "modes": [{"frequency_cm-1": 131, "symmetry": "E2g", "allowed_in": "Raman", "gruneisen_parameter": 1.9, "slope_cm-1_per_GPa": 1.1, "kinetic_energy_and_motion": "Co 71%, Ni 29%"}, {"frequency_cm-1": 161, "symmetry": "A2g", "allowed_in": "neither Raman nor infrared", "gruneisen_parameter": 1.5, "slope_cm-1_per_GPa": 1.1, "kinetic_energy_and_motion": "Co 100%"}, {"frequency_cm-1": 161, "symmetry": "B1g", "allowed_in": "neither Raman nor infrared", "gruneisen_parameter": 2.8, "slope_cm-1_per_GPa": 2.0, "kinetic_energy_and_motion": "Ni 63%, Co 37%"}, {"frequency_cm-1": 169, "symmetry": "E2g", "allowed_in": "Raman", "gruneisen_parameter": 1.8, "slope_cm-1_per_GPa": 1.3, "kinetic_energy_and_motion": "Co 72%, Ni 28%"}, {"frequency_cm-1": 187, "symmetry": "E1g", "allowed_in": "Raman", "gruneisen_parameter": 2.13, "slope_cm-1_per_GPa": 1.7, "kinetic_energy_and_motion": "Co 100%"}, {"frequency_cm-1": 219, "symmetry": "E1u", "allowed_in": "infrared", "gruneisen_parameter": 2.1, "slope_cm-1_per_GPa": 2.0, "kinetic_energy_and_motion": "Co 71%, Ni 29%"}, {"frequency_cm-1": 229, "symmetry": "B1u", "allowed_in": "neither Raman nor infrared", "gruneisen_parameter": 2.16, "slope_cm-1_per_GPa": 2.1, "kinetic_energy_and_motion": "Co 100%"}, {"frequency_cm-1": 245, "symmetry": "A2u", "allowed_in": "infrared", "gruneisen_parameter": 2.16, "slope_cm-1_per_GPa": 2.3, "kinetic_energy_and_motion": "Ni 75%, Co 25%"}, {"frequency_cm-1": 247, "symmetry": "B2u", "allowed_in": "neither Raman nor infrared", "gruneisen_parameter": 2.44, "slope_cm-1_per_GPa": 2.6, "kinetic_energy_and_motion": "Co 100%"}, {"frequency_cm-1": 256, "symmetry": "E2u", "allowed_in": "neither Raman nor infrared", "gruneisen_parameter": 1.97, "slope_cm-1_per_GPa": 2.2, "kinetic_energy_and_motion": "Co 100%"}, {"frequency_cm-1": 265, "symmetry": "A1g", "allowed_in": "Raman", "gruneisen_parameter": 2.5, "slope_cm-1_per_GPa": 2.9, "kinetic_energy_and_motion": "Co 100%"}, {"frequency_cm-1": 283, "symmetry": "B1g", "allowed_in": "neither Raman nor infrared", "gruneisen_parameter": 2.85, "slope_cm-1_per_GPa": 3.5, "kinetic_energy_and_motion": "Co 63%, Ni 37%"}, {"frequency_cm-1": 284, "symmetry": "E1u", "allowed_in": "infrared", "gruneisen_parameter": 2.04, "slope_cm-1_per_GPa": 2.5, "kinetic_energy_and_motion": "Co 54%, Ni 46%"}, {"frequency_cm-1": 296, "symmetry": "E2g", "allowed_in": "Raman", "gruneisen_parameter": 2.26, "slope_cm-1_per_GPa": 2.9, "kinetic_energy_and_motion": "Co 58%, Ni 42%"}], "bulk_modulus_GPa": 229, "percent_change_of_axes_for_1_percent_of_volume": {"a": 0.33, "c": 0.34}}, "ground_state": {"method": "r²SCAN", "program": "dft", "energy_above_hull_meV_per_atom": 0, "magnetic_order": "ferromagnetic"}, "notes_on_the_results": {"notes": ["If it's really a metal, free electrons largely hide the infrared lines.", "A separate calculation of its harmonic spectrum, by frozen waves, found no imaginary mode at its own wavevectors."]}, "run_times": {"this_property": ["r²SCAN relaxation in a fixed cell, 5 runs (8 atoms, 1,300 k-points, spin-polarised): from 9 s (1 step) to 16 s (3 steps) on 16 vCPUs (AMD EPYC), summing to 65 s.", "r²SCAN finite-difference Γ-point phonons with their ground state, 3 runs (8 atoms, 1,300 k-points, spin-polarised): 8.5 to 11 min each on 16 vCPUs (Intel Xeon), summing to 29 min.", "Together these used 8.1 vCPU-hours."]}}